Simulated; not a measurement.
{"formula": "Ti2Ni2Zn", "space_group": "P4/mbm", "property": "relaxed structure and formation energy", "method": {"name": "r²SCAN", "program": "dft", "known_error": "On alloys and other crystals with few anions or none in our tests, it missed measured formation enthalpies by 0.05 eV per atom and volumes by 1.5% on average. Its competing phases and elements may have used any of our builds. Put on one zero, their energies agreed within 0.13 meV per atom in nine of ten, but about one magnetic run in fifty ended in another state."}, "notes": ["A learned potential took the relaxation's first steps, and DFT finished it. No distortion of lower symmetry was looked for, except any that an order of spins or orbitals brings, so the crystal may be unstable against one.", "The hull is built from a list of measured and predicted phases of these elements, in the same method. Most of those were relaxed by a learned potential and then loosely by DFT, which in a few left the potential's cell as it was.", "In our tests the cohesive energies of 22 transition metals missed by 0.4 eV per atom on average, and a compound carries its elements' errors in proportion.", "The states at the Fermi level are averaged over about 0.1 eV.", "The formation energy is relative to ω-Ti (lower in r²SCAN than its usual form), ferromagnetic fcc Ni and hcp Zn.", "Our list of phases has no other structure of this formula, so none was compared."], "structure": {"cell": {"a": 6.793, "c": 2.946}, "sites": [["Ti", "4g", 0.1701, 0.6701, 0], ["Ni", "4h", 0.3723, 0.8723, 0.5], ["Zn", "2b", 0, 0, 0.5]], "relaxed_in": "r²SCAN", "before_relaxation": {"source": "a calculated one from the Alexandria database", "space_group": "P4/mbm", "cell": {"a": 6.846, "c": 2.981}, "sites": [["Ti", "4g", 0.1703, 0.6703, 0], ["Ni", "4h", 0.3724, 0.8724, 0.5], ["Zn", "2b", 0, 0, 0.5]]}}, "values": {"formation_energy_eV_per_atom": -0.385, "energy_above_hull_meV_per_atom": 5, "cohesive_energy_eV_per_atom": 4.41, "band_gap_eV": 0.0, "states_at_fermi_level_per_eV_per_atom": 0.61, "unenhanced_sommerfeld_coefficient_mJ_per_K2_per_mol_of_atoms": 1.44, "density_g_per_cm3": 6.81, "volume_Å3_per_atom": 13.59, "magnetic_order": "none", "dimensions_of_bonding": 3, "is_polar": false, "nearest_neighbours_Å": {"Ti–Ni": 2.44, "Ni–Zn": 2.67}, "neighbours": {"Ti": "6 Ni (2 at 2.44 and 4 at 2.52 Å), 4 Zn at 2.92 Å and 2 Ti at 2.95 Å", "Ni": "6 Ti (2 at 2.44 and 4 at 2.52 Å), 1 Ni at 2.45 Å and 2 Zn at 2.67 Å", "Zn": "4 Ni at 2.67 Å, 8 Ti at 2.92 Å and 2 Zn at 2.95 Å"}, "lowest_mixture_of_other_formulas": [{"formula": "TiNiZn", "space_group": "Cmcm", "share_of_atoms": 0.6, "formation_energy_eV_per_atom": -0.384, "structure_is_from": "Alexandria"}, {"formula": "TiNi", "space_group": "Cmcm", "share_of_atoms": 0.4, "formation_energy_eV_per_atom": -0.4, "structure_is_from": "the Materials Project"}], "energy_above_that_mixture_meV_per_atom": 5}, "notes_on_the_results": {"notes": ["The relaxed crystal is itself among the listed phases, one from Alexandria.", "No lower state came from starting with parallel or opposed spins."]}, "run_times": {"relaxation_and_ground_state": ["The learned potential PET-OMat, first guess at the structure, which DFT may not use (10 atoms): 10 s on 4 vCPUs (Intel Xeon).", "r²SCAN single point, 5 runs (10 atoms): from 8 s (224 k-points, light settings) to 17 s (224 k-points, spin-polarised, light settings) on 4 vCPUs (AMD EPYC), summing to 63 s.", "r²SCAN relaxation (10 atoms, 256 k-points, 5 steps): 14 s on 4 vCPUs (AMD EPYC).", "r²SCAN single point, 6 runs (light settings): from 9 s (10 atoms, 256 k-points) to 31 s (20 atoms, 128 k-points, spin-polarised) on 4 vCPUs (AMD EPYC), summing to 2.1 min.", "r²SCAN single point (20 atoms, 128 k-points, spin-polarised, light settings): 12 s on 16 vCPUs (AMD EPYC).", "r²SCAN single point with band energies (10 atoms, 350 k-points, bands at 178 k-points): 11 s on 16 vCPUs (AMD EPYC).", "Together these used 20 vCPU-minutes."]}}